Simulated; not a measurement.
{"formula": "CoNiCu", "space_group": "P4/nmm", "property": "magnetic ground state among collinear orders", "method": {"name": "r²SCAN", "program": "dft", "known_error": "On metals of V to Ni other than oxides and halides in our tests, it told rightly whether a magnet has a net moment or is an antiferromagnet in 82 of 96, made strong magnets' net moments 14% too large on average, and gave moments to 13 of 22 that have no magnetic order. Its competing phases and elements may have used any of our builds. Put on one zero, their energies agreed within 0.13 meV per atom in nine of ten, but about one magnetic run in fifty ended in another state."}, "notes": ["The moments are spins alone, and a site's is that within a sphere whose radius is about 0.4 of its atom's shortest bond.", "Moments that are too large can reverse the polarisation's sign, as they do in iron.", "r²SCAN puts the magnetic metals Cr, Fe and Co too low in energy beside many of their compounds, so one that has been made can seem unstable, most of all where that element is among its competing phases.", "In our tests r²SCAN made most magnetic metals' net moments too large, a few by over half. A weak moment can be several times too large, and even a large one may not be real."], "caution": "Some of these results are doubtful; see the notes after them.", "structure": {"origin_choice": 2, "cell": {"a": 2.495, "c": 10.472}, "sites": [["Co", "2c", 0.25, 0.25, 0.0824], ["Ni", "2c", 0.25, 0.25, 0.7562], ["Cu", "2c", 0.25, 0.25, 0.4138]], "relaxed_in": "r²SCAN", "starting_structure": "a calculated one from the Alexandria database"}, "values": {"magnetic_order": "ferromagnetic", "kind_of_order_is_decided_in_this_method": false, "net_moment_μB_per_formula_unit": 2.39, "magnetisation_T": 0.85, "site_moments_μB": {"Co": 1.98, "Ni": 0.61}, "spin_polarisation_at_fermi_level_percent": -54, "list_of_orders": [{"order": "spins opposed in none of the Co–Ni pairs at 2.45 Å, none of the Co–Co pairs at 2.47 Å and all of the Ni–Ni pairs at 5.66 Å", "energy_meV_per_magnetic_atom": -0.5}, {"order": "parallel spins", "energy_meV_per_magnetic_atom": 0}, {"order": "spins opposed in 1/4 of the Co–Ni pairs at 2.45 Å, 1/4 of the Co–Co pairs at 2.47 Å and 1/4 of the Ni–Ni pairs at 5.66 Å (0.2 μB on Ni)", "energy_meV_per_magnetic_atom": 128}]}, "ground_state": {"method": "r²SCAN", "program": "dft", "energy_above_hull_meV_per_atom": 36}, "notes_on_the_results": {"notes": ["By their coarse meshes of k-points, the list's energies can be several meV off.", "The polarisation is averaged over about 0.1 eV, and is negative since it favours the minority spin.", "The magnetic order is undecided, since the lowest states are too close to rank with confidence. One of them has opposed spins and no net moment, and the values are for another.", "This is the lowest state found from ten collinear starts. The list's distances and energies, per Co or Ni atom, are from rougher runs with fewer k-points, on the structure relaxed from parallel spins. With the full k-points, and relaxed only where that promised a gain, the best other state lies 1.1 meV per Co or Ni atom higher. The list leaves out further states, from +131 up."]}}